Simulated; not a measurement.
{"formula": "BaMgRu2O8", "space_group": "P-3", "property": "electric field gradients and quadrupole couplings", "method": {"name": "r²SCAN", "program": "dft", "known_error": "In our tests on 74 crystals, none a known magnet or with a U, 83 quadrupole couplings lay typically 10% from the measured ones, but small ones can be far off, and in four salts with nearly degenerate d orbitals Fe's Mössbauer splittings were mostly 1.6 to 3 times too large."}, "notes": ["The gradients are for atoms at rest. Vzz is the tensor's principal value of largest size. A coupling is the size of eQVzz/h, for the isotope's tabulated quadrupole moment Q (Stone, IAEA, INDC(NDS)-0833, 2021). A site's number counts its element's sites in the structure's order.", "The gradients are those of the magnetic state, whose order, uneven filling of the orbitals or slight distortion can give a site a gradient or an asymmetry that the structure's symmetry forbids. Where it makes a site's atoms differ, the largest is given. An NQR line leaves out the hyperfine field of that order, which would split it.", "The remaining notes are on the crystal's structure and ground state.", "r²SCAN can choose the wrong magnetic order, or give one to a crystal that really has none."], "caution": "The crystal's structure or ground state is in some doubt; see the notes after the results.", "values": {"sites": {"Ba": {"Vzz_1e21_V_per_m2": -10.8, "asymmetry": 0.0, "isotope": "137Ba", "quadrupole_coupling_size_MHz": 61.9, "highest_NQR_line_MHz": 31.0}, "Mg": {"Vzz_1e21_V_per_m2": -0.5, "asymmetry": 0.0, "Vzz_axis": "along c", "isotope": "25Mg", "quadrupole_coupling_size_MHz": 2.4, "highest_NQR_line_MHz": 0.721}, "Ru": {"Vzz_1e21_V_per_m2": 3.45, "asymmetry": 0.0, "isotope": "101Ru", "quadrupole_coupling_size_MHz": 38.4, "highest_NQR_line_MHz": 11.5}, "O1": {"Vzz_1e21_V_per_m2": 10.8, "asymmetry": 0.0, "isotope": "17O", "quadrupole_coupling_size_MHz": 6.71, "highest_NQR_line_MHz": 2.01}, "O2": {"Vzz_1e21_V_per_m2": 8.95, "asymmetry": 0.22, "isotope": "17O", "quadrupole_coupling_size_MHz": 5.54, "highest_NQR_line_MHz": 1.65}}}, "structure": {"cell": {"a": 5.39, "c": 7.398}, "sites": [["Ba", "1a", 0, 0, 0], ["Mg", "1b", 0, 0, 0.5], ["Ru", "2d", "1/3", "2/3", 0.2697], ["O", "2d", "1/3", "2/3", 0.0304], ["O", "6g", 0.0546, 0.3182, 0.3242]], "relaxed_in": "r²SCAN", "starting_structure": "a calculated one from the Alexandria database"}, "ground_state": {"method": "r²SCAN", "program": "dft", "energy_above_hull_meV_per_atom": 95, "magnetic_order": "antiferromagnetic"}, "notes_on_the_results": {"notes": ["The remaining notes are on the crystal's structure and ground state.", "Without a U, the gap in r²SCAN of a compound with moments on an open d shell can be several times too narrow.", "The ground state leaves out spin–orbit coupling, which is strong on Ru, and can change or remove the moments, and with them the order and any gap."]}, "run_times": {"this_property": ["r²SCAN single point with electric field gradients (24 atoms, 96 k-points, spin-polarised): 13 s on 16 vCPUs (AMD EPYC)."]}}